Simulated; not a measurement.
{"formula": "Mg2SiO4", "space_group": "P-3m1", "property": "point defect", "of": {"defect": "Li on Mg's site", "site": ["Mg", "3f", 0.5, 0, 0.5]}, "method": {"name": "DD-RSH-CAM supercell at one k-point, with the atoms held where r²SCAN left them after a search in PBEsol, and corrected for its size", "program": "VASP 6.6.1, with our DFT code for the band gap and the permittivities, and pydefect 0.10.1 for the correction", "known_error": "Four deep acceptors' levels were 0.4 to 1.2 eV deeper than measured."}, "notes": ["Only the nearest neighbours are listed, so longer bonds may be left out.", "In our tests on nine oxides of Zn, Cd or main-group metals, DD-RSH-CAM's gap was always wider than the measured one, by 0.7 eV on average. So this gap may be too wide, and levels may lie nearer one edge or both than is given.", "The remaining notes are on the crystal's structure and ground state.", "A real form can lie above another if it is made at high pressure or temperature. DFT can also misrank two forms, as r²SCAN puts rutile above anatase, and hcp Co above bcc.", "The gap in r²SCAN is typically 20 to 30% too narrow, by our tests."], "caution": "Some of these results are doubtful; see the notes after them.", "structure": {"cell": {"a": 5.939, "c": 4.777}, "sites": [["Mg", "1a", 0, 0, 0], ["Mg", "3f", 0.5, 0, 0.5], ["Si", "2d", "1/3", "2/3", 0.073], ["O", "2d", "1/3", "2/3", 0.735], ["O", "6i", 0.1884, 0.8116, 0.2232]], "relaxed_in": "r²SCAN", "starting_structure": "a calculated one from the Materials Project"}, "values": {"host_band_gap_eV": 9.11, "stable_charges": [0, -1], "further_charges_may_be_stable": true, "transition_levels": [{"charges": "0/-1", "above_valence_band_eV": 2.76, "below_conduction_band_eV": 6.35}]}, "ground_state": {"method": "r²SCAN", "program": "our DFT code", "energy_above_hull_meV_per_atom": 66, "magnetic_order": "none"}, "notes_on_the_results": {"notes": ["Charges from +1 to −1 were calculated, in a supercell of 84 atoms whose images lie 9.6 Å apart. There, at one mean-value k-point, away from Γ, VASP relaxed ten defect structures with PBEsol, and then, with r²SCAN, the best at each charge that the defect held. A relaxation stops, often at its first step in the second functional, once it is predicted to gain under 4 meV more in the first or 8 meV in the second, and that gain is counted. One that runs out of steps may have up to 50 meV left. The size correction (after Kumagai and Oba) uses a static permittivity of 6.7 to 7.9 by axis. Of two sites it is on the one that is lowest at a charge of −1, by 0.76 eV in PBEsol. Its other charges were started only there, and on another site its levels may differ.", "VASP then ran DD-RSH-CAM on three of the defect's structures and on the perfect cell, with the atoms held. Those are the states that were stable in r²SCAN or might become so, and the hybrid hasn't tested any other charge. The valence-band top is the perfect cell's highest level, moved by r²SCAN's step from its k-point to the true top, and the gap of 9.1 eV is DD-RSH-CAM's by our DFT code. DD-RSH-CAM's share of exact exchange falls from 100% at short range to 37% at long range, which is the inverse of the crystal's electronic permittivity, and is half way between at 0.3 Å.", "As the Fermi level rises through the gap, the defect's charge goes from 0 to −1. (0/−1) lies 2.76 eV above the valence-band top and 6.35 eV below the conduction-band bottom. No positive state was found to be stable in the gap (but no starting structure put a second hole into the first one's distortion).", "Counting from the valence-band top, the study from r²SCAN's energies, in HSE06's gap of 6.7 eV, has (0/−1) at 1.88 eV. That puts (0/−1) 4.79 eV below HSE06's conduction-band bottom. That study's energy at a charge of 0 isn't plain r²SCAN's, whose self-interaction tends to spread a carrier. The trapped hole's energy is taken from its orbital, as calculated in the same structure without that carrier.", "At a charge of −1, it has 6 O at 2.05 to 2.16 Å, where Mg had 6 O at 2.05 to 2.09 Å. At a charge of 0, with one unpaired electron and 81% of the atoms' spin on one O, it has 6 O at 1.98 to 2.39 Å, where Mg had 6 O at 2.05 to 2.09 Å.", "At a charge of 0, DD-RSH-CAM leaves a force of 1.3 eV/Å, net of any in the perfect cell, on an atom, so that state might gain up to some tenths of an eV by relaxing. With self-interaction taken out, the study in r²SCAN traps a hole 1.88 eV from the valence-band top, at a charge of 0. Methods can differ by half an eV or more on such a carrier, even on one structure.", "The remaining notes are on the crystal's structure and ground state.", "The crystal lies 66 meV per atom above another structure of this formula, a measured one (COD 9014297) in space group Pnma."]}, "run_times": {"this_property": ["Our DFT code, r²SCAN DFPT permittivity and Born charges with their ground state (14 atoms, 80 k-points, further k-points of its own for the field's response): 7 s on 16 vCPUs (AMD EPYC).", "Our DFT code, RPA@r²SCAN dielectric matrix at one q-point with its ground state (14 atoms, 9 k-points, 1,310 empty bands, 150 eV screening cutoff): 17 s on 16 vCPUs (AMD EPYC).", "Our DFT code, DD-RSH-CAM single point (14 atoms, 48 k-points): 19 s on 16 vCPUs (AMD EPYC).", "Our DFT code, r²SCAN single point (14 atoms, 80 k-points): 6 s on 4 vCPUs (AMD EPYC).", "Our DFT code, HSE06 single point (14 atoms, 48 k-points): 13 s on 16 vCPUs (AMD EPYC).", "Our DFT code, r²SCAN single point with band energies (14 atoms, 150 k-points, bands at 4 k-points): 9 s on 4 vCPUs (AMD EPYC).", "Our DFT code, r²SCAN DFPT Γ-point phonons, permittivity and Born charges with their ground state (14 atoms, 80 k-points, further k-points of its own for the field's response): 19 s on 16 vCPUs (AMD EPYC).", "pydefect, finite-size charge corrections, 17 runs: 2 to 4 s each on 4 vCPUs, summing to 54 s.", "Its runs, timed or not, include those on the perfect crystal, and the semilocal search for the defect's structures."]}}